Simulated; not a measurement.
{"formula": "C16H6O8Pb2", "space_group": "C2/m", "property": "self-trapping of a carrier as a small polaron", "of": {"carrier": "hole"}, "method": {"name": "r²SCAN+rVV10 supercell at one k-point, searched from several distortions in PBEsol, with the carrier's self-interaction avoided by taking its energy from an orbital of the distorted, neutral cell and its forces from a run with a twentieth of it", "program": "VASP 6.6.1, with our DFT code for the permittivities", "known_error": "In 34 cases in oxides and halides, of which only three were free holes, it agreed with measurement on whether a carrier traps itself."}, "notes": ["Only a few of the crystal's bonds and sites were distorted, so a trap elsewhere isn't ruled out.", "The values leave out spin–orbit coupling.", "The remaining notes are on the crystal's structure and ground state.", "The gap in r²SCAN+rVV10 is typically 20 to 30% too narrow, by our tests."], "values": {"trapping_energy_eV": 0.0}, "structure": {"cell": {"a": 9.13, "b": 18.686, "c": 4.608, "beta": 117.89}, "sites": [["Pb", "4g", 0, 0.2254, 0], ["H", "4i", 0.113, 0, 0.396], ["H", "8j", 0.0911, 0.3847, 0.7246], ["C", "4i", 0.1986, 0, 0.6556], ["C", "4i", 0.4344, 0, 0.3263], ["C", "8j", 0.1305, 0.4361, 0.8449], ["C", "8j", 0.1889, 0.1323, 0.6407], ["C", "8j", 0.2466, 0.4358, 0.1757], ["O", "8j", 0.1202, 0.1274, 0.3308], ["O", "8j", 0.2047, 0.1908, 0.7917]], "relaxed_in": "r²SCAN+rVV10", "starting_structure": "a measured one from the Crystallography Open Database"}, "ground_state": {"method": "r²SCAN+rVV10", "program": "our DFT code", "energy_above_hull_meV_per_atom": 172, "magnetic_order": "none"}, "notes_on_the_results": {"notes": ["The supercell has 96 atoms, and its images lie 9.5 Å apart. In that cell, at one mean-value k-point, away from Γ, VASP relaxed seven starting distortions with PBEsol, in which none bound the hole, and then the likeliest of them with r²SCAN+rVV10. In r²SCAN+rVV10, at that k-point, the undistorted cell's highest filled orbital is 95% on C, counting only what lies within spheres about the atoms.", "No self-trapped hole was found. From the likeliest starting structure it spread too far to count as localised in both functionals, even when the forces that it exerts on the atoms were artificially increased. So the trapping energy is given as 0. A large polaron, wider than the cell, isn't ruled out.", "A starting distortion around a single atom was calculated for C, and for no other element. A lower state may have been missed, since the starting structures covered three of the five sites of C and none of the two sites of O."]}, "run_times": {"this_property": ["Our DFT code, r²SCAN single point (32 atoms, 36 k-points): 16 s on 4 vCPUs (AMD EPYC).", "Our DFT code, r²SCAN single point (32 atoms, 120 k-points): 10 s on 16 vCPUs (AMD EPYC).", "Our DFT code, r²SCAN single point with band energies, 3 runs (32 atoms, 36 k-points): from 9 s (bands at 33 k-points) to 14 s (bands at 99 k-points) on 16 vCPUs (AMD EPYC), summing to 32 s.", "Our DFT code, r²SCAN DFPT Γ-point phonons, permittivity and Born charges with their ground state (32 atoms, 54 k-points, further k-points of its own for the field's response): 73 s on 16 vCPUs (AMD EPYC).", "pydefect, finite-size charge corrections: 3 s on 4 vCPUs (AMD EPYC)."]}}